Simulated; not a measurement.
{"formula": "C8H9N3O2S2", "space_group": "P-1", "property": "refractive index and optical absorption", "method": {"name": "r²SCAN+rVV10 by independent particles, moved to HSE06's gap, without excitons, local fields, phonons or spin–orbit coupling", "program": "dft", "known_error": "In our tests on three crystals of molecules or rare-gas atoms the refractive index was 6 to 9% too high, partly because their relaxed cells are denser than the measured ones."}, "notes": ["Local fields, which are strong in a molecule or a molecular ion, would lower the index most along its bonds, and can halve the birefringence, though they hardly changed a carbonate's.", "The onsets rest on HSE06's gap, which is too narrow in such crystals, and leave out excitons, which lower a real edge and so take back much of that error, or reverse it. In our two tests, that gap lay 0.3 and 0.4 eV above the measured edge of absorption.", "Coordinates of k are in the reciprocal axes of the conventional cell.", "The remaining notes are on the crystal's structure and ground state.", "In a crystal of molecules, the gap in r²SCAN+rVV10 was typically 35 to 45% narrower than by G₀W₀ in our tests."], "structure": {"cell": {"a": 7.182, "b": 8.066, "c": 8.385, "alpha": 82.89, "beta": 81.84, "gamma": 82.94}, "sites": [["C", "2i", 0.138, 0.2514, 0.0644], ["C", "2i", 0.2017, 0.4143, 0.3239], ["C", "2i", 0.2693, 0.7028, 0.4492], ["C", "2i", 0.2685, 0.5401, 0.5369], ["C", "2i", 0.2936, 0.8394, 0.5237], ["C", "2i", 0.3035, 0.53, 0.7004], ["C", "2i", 0.3304, 0.669, 0.7672], ["C", "2i", 0.3419, 0.9708, 0.7603], ["H", "2i", 0.0445, 0.3647, 0.0363], ["H", "2i", 0.0761, 0.1429, 0.0382], ["H", "2i", 0.243, 0.9706, 0.8712], ["H", "2i", 0.2867, 0.9657, 0.4619], ["H", "2i", 0.2772, 0.2575, -0.0057], ["H", "2i", 0.3096, 0.4087, 0.7714], ["H", "2i", 0.3084, 0.0845, 0.6807], ["H", "2i", 0.3569, 0.6662, 0.8917], ["H", "2i", 0.4855, 0.9635, 0.7903], ["O", "2i", 0.067, 0.8474, 0.2248], ["O", "2i", 0.4031, 0.771, 0.1438], ["N", "2i", 0.1907, 0.5449, 0.2129], ["N", "2i", 0.2385, 0.4006, 0.4776], ["N", "2i", 0.3222, 0.8235, 0.6799], ["S", "2i", 0.1581, 0.2181, 0.2768], ["S", "2i", 0.231, 0.7275, 0.2452]], "relaxed_in": "r²SCAN+rVV10", "starting_structure": "a measured one from the Crystallography Open Database"}, "values": {"refractive_index_at_long_wavelengths": 1.88, "electronic_permittivity": 3.53, "refractive_index_at_589_nm": 1.96, "refractive_index_at_589_nm_by_polarisation": {"at 21° from a": 1.61, "at 46° from c": 1.93, "at 39° from b": 2.29}, "birefringence_at_long_wavelengths": 0.54, "birefringence_at_589_nm": 0.68, "abbe_number": 13, "onset_of_direct_absorption_at_1_per_μm_eV": 3.66, "onset_above_band_gap_eV": 0.13, "onset_of_direct_absorption_at_10_per_μm_eV": 3.81, "direct_absorption_at_589_nm_per_μm": 0, "efficiency_of_an_ideal_solar_cell_0.5_μm_thick_by_direct_absorption_percent": 0.7}, "ground_state": {"method": "r²SCAN+rVV10", "program": "dft", "energy_above_hull_meV_per_atom": 252, "magnetic_order": "none"}, "notes_on_the_results": {"notes": ["Every transition is moved up by 0.70 eV, which makes the least direct gap 3.55 eV, as in HSE06. The band gap in HSE06 is 3.53 eV, and without phonons nothing is absorbed between the two.", "The transition across r²SCAN+rVV10's least direct gap, at the zone-boundary point k = (0.5, 0.5, 0), is forbidden or nearly so: its Kane energy 2|p|²/m is under 0.01 eV. The first transition at that point whose mean Kane energy is 1 eV or more lies 0.31 eV higher.", "Some polarisation reaches 1 per μm at 3.60 eV, and at 4.11 eV all of them do, a spread of 0.51 eV. The first polarisation lies at 33° from b and the last at 22° from a, 83° apart.", "Up to 11 eV, the mean ε₂, smoothed by 0.1 eV, has 5 peaks, of which the lowest in energy and the most prominent are 9.3 at 3.9 eV, 2.4 at 5.7 eV, 2.7 at 6.5 eV and 3.0 at 9.4 eV.", "The remaining notes are on the crystal's structure and ground state.", "Its volume ends 6% smaller than in the measured structure from which it began. The calculation leaves out thermal and zero-point expansion."]}, "run_times": {"this_property": ["HSE06 single point with band energies (48 atoms, 24 k-points, bands at 4 k-points): 27 s on 32 vCPUs (AMD EPYC).", "r²SCAN+rVV10 single point with independent-particle optics (48 atoms, 48 k-points, 196 bands, k·p interpolation between the k-points): 58 s on 16 vCPUs (Intel Xeon).", "r²SCAN+rVV10 single point with independent-particle optics (48 atoms, 48 k-points, 1 k-point for the optics, 68 empty bands): 30 s on 16 vCPUs (AMD EPYC).", "Together these used 38 vCPU-minutes."]}}